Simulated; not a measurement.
{"formula": "Ca3DyAs3", "space_group": "Cc", "property": "relaxed structure and formation energy", "method": {"name": "r²SCAN+rVV10", "program": "our DFT code"}, "notes": ["A learned potential took the relaxation's first steps, and DFT finished it. No distortion of lower symmetry was looked for, except any that an order of spins or orbitals brings, so the crystal may be unstable against one.", "The hull is built from a list of measured and predicted phases of these elements, in the same method. Most of those were relaxed by a learned potential and then loosely by DFT, which in a few left the potential's cell as it was.", "A label such as Ca1 counts that element's sites, in the structure's order.", "Our list of phases has no other structure of this formula, so none was compared.", "Dy is calculated as trivalent, with its 4f electrons held in the core, so their moment and levels are left out. Its PAW file is pslibrary's, regenerated with an added f projector that was set by agreement with VASP.", "Holding 4f in the core leaves false steps in formation energy from one lanthanide to the next. The energy above the hull mostly cancels these steps. A frozen 4f shell overstates the lanthanides' contraction. In our r²SCAN tests against measured cells, insulators' volumes were typically 2% too large with Pr or Nd and 1 to 2% too small with Dy to Tm, against 0.5% too large with Y, La or Lu.", "The gap in r²SCAN+rVV10 is typically 20 to 30% too narrow, by our tests."], "values": {"formation_energy_eV_per_atom": -1.517, "energy_above_hull_meV_per_atom": 0, "band_gap_eV": 1.15, "gap_is_direct": false, "least_direct_gap_eV": 1.32, "density_g_per_cm3": 4.9, "volume_Å3_per_atom": 24.56, "magnetic_order_without_4f_moments": "none", "dimensions_of_bonding": 3, "is_polar": true, "nearest_neighbours_Å": {"Dy–As": 2.84, "Ca–As": 2.9}, "neighbours": {"Ca1, Ca2 and Ca3": "6 As at 2.90 to 3.27 Å, 2 Ca at 3.39 to 3.41 Å and 1 Dy at 3.46 to 3.48 Å [CaAs₆ octahedron, uneven bonds, angles 76 to 110°]", "Dy": "6 As at 2.84 to 3.18 Å and 3 Ca (1 at 3.46, 1 at 3.47 and 1 at 3.48 Å) [DyAs₆ octahedron, uneven bonds, angles 81 to 108°]", "As1 and As2": "2 Dy at 2.84 to 3.15 Å and 6 Ca at 2.91 to 3.26 Å", "As3": "6 Ca at 2.90 to 3.27 Å and 2 Dy at 3.17 and 3.18 Å"}, "lowest_mixture_of_other_formulas": [{"formula": "Ca3As2", "space_group": "Pnma", "share_of_atoms": 0.714, "formation_energy_eV_per_atom": -1.382, "structure_is_from": "our own calculations"}, {"formula": "DyAs", "space_group": "Fm-3m", "share_of_atoms": 0.286, "formation_energy_eV_per_atom": -1.837, "structure_is_from": "the Materials Project"}], "energy_above_that_mixture_meV_per_atom": -5}, "structure": {"cell": {"a": 8.835, "b": 12.406, "c": 7.667, "beta": 125.08}, "sites": [["Ca", "4a", 0, 0.0017, 0], ["Ca", "4a", 0.1091, 0.2486, 0.2305], ["Ca", "4a", 0.3086, 0.1833, 0.8554], ["Dy", "4a", 0.0644, 0.4314, 0.8623], ["As", "4a", 0.2408, 0.3812, 0.6125], ["As", "4a", 0.319, 0.0601, 0.4924], ["As", "4a", 0.4265, 0.3097, 0.2309]], "relaxed_in": "r²SCAN+rVV10", "before_relaxation": {"source": "a guess, made by putting other elements into another crystal's structure, and relaxing or resizing it with learned potentials", "space_group": "Cc", "cell": {"a": 8.887, "b": 12.471, "c": 7.708, "beta": 124.97}, "sites": [["Ca", "4a", 0, 0.0017, 0], ["Ca", "4a", 0.1114, 0.2496, 0.2337], ["Ca", "4a", 0.3076, 0.1842, 0.8578], ["Dy", "4a", 0.0627, 0.4335, 0.8626], ["As", "4a", 0.24, 0.3817, 0.6142], ["As", "4a", 0.3191, 0.0603, 0.4938], ["As", "4a", 0.4273, 0.3097, 0.2334]]}}, "notes_on_the_results": {"notes": ["Through their 6 As, Ca1 and Ca2 each share faces with 4 Ca and 1 Dy, edges with 4 Ca and 2 Dy, and corners with 10 Ca (Ca–As–Ca 129 to 160°) and 5 Dy. Through its 6 As, Ca3 shares faces with 2 Ca and 3 Dy, edges with 6 Ca, and corners with 12 Ca (Ca–As–Ca 129 to 160°) and 3 Dy. Through its 6 As, Dy shares faces with 5 Ca, edges with 4 Ca and 2 Dy, and corners with 13 Ca and 2 Dy (Dy–As–Dy 138°).", "The formation energy is relative to fcc Ca, hcp Dy (taken without spin, though weak 5d moments would lower that metal by about 20 meV per atom in r²SCAN with 4f frozen) and grey As.", "The relaxed crystal is itself among the listed phases, one built by analogy with a form of Eu₃DySb₃.", "No moments survive from a start with parallel spins.", "The band gap is indirect, from Γ to a point near k = (0.77, 0.42, −0.4). The least direct gap lies at Γ. Here k is in the reciprocal axes of the conventional cell."], "on_the_method": {"known_error": "On compounds with a large volume per atom in our tests, it missed measured formation enthalpies by 0.06 eV per atom and volumes by 1.7% on average. Its competing phases and elements may have used any of our builds. Put on one zero, their energies agreed within 0.13 meV per atom in nine of ten, but about one magnetic run in fifty ended in another state."}}, "run_times": {"relaxation_and_ground_state": ["The learned potential PET-OMat, first guess at the structure, which DFT may not use (14 atoms): 8 s on 4 vCPUs (AMD EPYC).", "Our DFT code, r²SCAN+rVV10 single point (14 atoms, 3×3×3 k-mesh, spin-polarised): 68 s on 4 vCPUs (Intel Xeon).", "Our DFT code, r²SCAN+rVV10 single point (14 atoms, 105 k-points): 17 s on 16 vCPUs (Intel Xeon).", "Our DFT code, r²SCAN+rVV10 relaxation (14 atoms, 3×3×3 k-mesh, 5 steps): 9 s on 16 vCPUs (Intel Xeon).", "Our DFT code, r²SCAN+rVV10 single point with band energies, 3 runs (14 atoms, 3×3×3 k-mesh): from 19 s (bands at 35 k-points) to 38 s (bands at 83 k-points) on 16 vCPUs (Intel Xeon), summing to 76 s.", "Together these used 32 vCPU-minutes."]}}